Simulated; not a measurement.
{"formula": "LiYPtSn", "space_group": "F-43m", "property": "band gap", "method": {"name": "HSE06, without phonons or spin–orbit coupling, but for the values that name the coupling", "program": "dft", "known_error": "In our tests on nine compounds of Pd, Pt or Ir without moments, none an oxide, fluoride or chloride, HSE06 missed the measured gap by 0.3 eV on average, either way."}, "notes": ["HSE06's band edges were sought on its k-mesh, at points where the ground state's bands lie at or near their edges, and where its own levels pointed to a narrower gap. So a place that symmetry doesn't fix is usually taken from those bands, and is only rough.", "The change that spin–orbit coupling makes to the gap is from HSE06 made self-consistent with it.", "Coordinates of k are in the reciprocal axes of the conventional cell."], "structure": {"cell": {"a": 6.704}, "sites": [["Li", "4a", 0, 0, 0], ["Y", "4c", 0.25, 0.25, 0.25], ["Pt", "4b", 0.5, 0.5, 0.5], ["Sn", "4d", 0.75, 0.75, 0.75]], "relaxed_in": "r²SCAN", "starting_structure": "a calculated one from the Open Quantum Materials Database"}, "values": {"band_gap_eV": 0.96, "gap_type": "indirect", "valence_top_at": "near k = (0.25, 0.25, 0)", "conduction_bottom_at": "X", "least_direct_gap_eV": 1.63, "least_direct_gap_at": "near k = (0.25, 0.19, 0)", "band_gap_with_spin_orbit_eV": 1.01, "least_direct_gap_with_spin_orbit_eV": 1.53}, "ground_state": {"method": "r²SCAN", "program": "dft", "energy_above_hull_meV_per_atom": 0, "band_gap_eV": 0.82, "band_gap_with_spin_orbit_eV": 0.85, "magnetic_order": "none"}, "run_times": {"this_property": ["HSE06 single point with band energies, 2 runs (4 atoms, bands at 2 k-points): 5 s (4×4×4 k-mesh) and 14 s (6×6×6 k-mesh) on 16 vCPUs.", "HSE06+SOC single point with band energies (4 atoms, 4×4×4 k-mesh, bands at 2 k-points): 20 s on 16 vCPUs (AMD EPYC).", "Together these used 10 vCPU-minutes."]}}